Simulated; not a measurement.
{"formula": "LaPt2Al", "space_group": "P6_3/mmc", "property": "plasma frequency and Fermi velocity", "method": {"name": "r²SCAN", "program": "The DFT code and BoltzTraP2 26.3.1", "known_error": "In our tests on 28 metals, its plasma frequencies missed the measured ones by 13% in the median and were mostly too high, most of all in the magnets Fe and FeSn, at 1.7 and 2.6 times the measured."}, "notes": ["BoltzTraP2 interpolated the bands from 637 irreducible k-points. The sums over the Fermi surface are at 300 K, without spin–orbit coupling. The plasma frequency is Drude's, unscreened. All electrons are taken to have one mean free path λ, which isn't calculated. Correlations that make electrons heavier are left out."], "caution": "The crystal's structure or ground state is in some doubt; see the notes after the results.", "values": {"plasma_frequency_eV": 4.64, "rms_fermi_velocity_1e5_m_per_s": 6.04, "resistivity_times_mean_free_path_1e-16_ohm_m2": 14.8, "lowest_plasma_frequency_eV": 4.08, "highest_plasma_frequency_eV": 4.9, "resistivity_times_mean_free_path_along_best_axis_1e-16_ohm_m2": 13.6, "resistivity_times_mean_free_path_along_worst_axis_1e-16_ohm_m2": 18.0}, "structure": {"cell": {"a": 4.353, "c": 10.157}, "sites": [["La", "2c", "1/3", "2/3", 0.25], ["Pt", "4f", "1/3", "2/3", 0.5649], ["Al", "2a", 0, 0, 0]], "relaxed_in": "r²SCAN", "starting_structure": "a calculated one from the Alexandria database"}, "ground_state": {"method": "r²SCAN", "program": "dft", "energy_above_hull_meV_per_atom": 35, "magnetic_order": "none"}, "notes_on_the_results": {"notes": ["The plasma frequency is 4.90 eV in the ab plane and 4.08 along c, with a root mean square of 4.64. On their own k-mesh, these sums have 0.47 states per eV and atom at the Fermi level.", "The resistivity times λ is 13.6 × 10⁻¹⁶ Ω m² in the ab plane and 18.0 along c, with a harmonic mean of 14.8.", "The remaining notes are on the crystal's structure and ground state.", "The crystal lies 35 meV per atom above another structure of this formula, one from OQMD in space group Pnma."]}, "run_times": {"this_property": ["r²SCAN single point with band energies, 2 runs (8 atoms, 324 k-points): 14 s (bands at 48 k-points) and 21 s (bands at 108 k-points) on 4 vCPUs (Intel Xeon).", "r²SCAN single point with band energies, 5 runs (8 atoms, 324 k-points): from 11 s to 15 s (both of those: bands at 320 k-points) on 16 vCPUs (Intel Xeon), summing to 60 s.", "BoltzTraP2, band interpolation and Boltzmann transport, 4 runs (8 atoms, 4 bands): from 6 s (240 irreducible k-points) to 10 s (637 irreducible k-points) on 4 vCPUs (AMD EPYC), summing to 34 s.", "Together these used 21 vCPU-minutes."]}}